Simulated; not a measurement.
{"formula": "Cu2MgSiSe2S2", "space_group": "C2", "property": "spin–orbit splittings at the band edges", "method": {"name": "r²SCAN with spin–orbit coupling", "program": "dft", "known_error": "In our tests on 11 semiconductors with no atom heavier than tellurium, r²SCAN's split-off energies were typically 5% under the measured ones (in Carrier and Wei, arXiv:cond-mat/0403409), while its gaps are usually too narrow, and its spin splittings have had only one test against measurement (Sakano et al., arXiv:1205.3005)."}, "notes": ["The bands, and so the gap, were made self-consistent with spin–orbit coupling, with no atom moved.", "The remaining notes are on the crystal's structure and ground state.", "r²SCAN puts Cu's and Ag's filled d levels too high, so such a compound's gap is typically 0.6 to 1.1 eV too narrow, and can close."], "values": {"r²SCAN_gap_without_the_coupling_eV": 1.68, "r²SCAN_gap_with_the_coupling_eV": 1.67, "valence_top_at": "Γ", "conduction_bottom_at": "Γ", "valence_spin_splitting_meV": 0, "valence_spin_splitting_coefficient_α_eV_Å": 0.06, "conduction_spin_splitting_meV": 0, "conduction_spin_splitting_coefficient_α_eV_Å": 0.06}, "structure": {"cell": {"a": 11.84, "b": 5.529, "c": 5.541, "beta": 117.09}, "sites": [["Cu", "4c", 0.2504, 0, 0.2787], ["Mg", "2a", 0, 0.5118, 0], ["Si", "2b", 0, 0.9853, 0.5], ["Se", "4c", 0.1303, 0.2221, 0.8578], ["S", "4c", 0.1239, 0.7693, 0.3985]], "relaxed_in": "r²SCAN", "starting_structure": "a calculated one from the Open Quantum Materials Database"}, "ground_state": {"method": "r²SCAN", "program": "dft", "energy_above_hull_meV_per_atom": 22, "magnetic_order": "none"}, "notes_on_the_results": {"notes": ["Without the coupling, the valence edge at Γ has three levels within 295 meV. With it, the second pair of levels there lies 18 meV lower than the first, and the third 303 meV lower. The closest fit to one threefold level has a split-off energy of 27 meV. That doesn't count as a value, since unrelated levels can fit so small an energy by chance.", "Without the coupling, the conduction edge isn't a threefold level that lies clear of the other bands, so it gets no split-off energy.", "Spins at the valence edge: the band's two branches lie within 1 meV of each other. Near Γ they part by 2αk, with a linear coefficient α of 0.06 eV Å roughly across [0 0 1] and under 0.05 along it. The spins mix Rashba's pattern with Dresselhaus's. Their component along any one axis makes up at most 74% of their squared length, with each direction of k weighted by its splitting squared. But the spin–orbit field that splits the branches keeps less to one axis than the spins do, since they follow it more fully along some axes than along others. The field's share, which is the largest α² over the sum of α² along α's three principal axes, is 46%, and counts as the overall share. Rashba's pattern makes up 54% of the spins' squared length, with the same weights.", "Spins at the conduction edge: the band's two branches lie within 1 meV of each other. Near Γ they part by 2αk, with a linear coefficient α of 0.06 eV Å along [1 0 −2] and under 0.05 across it. The spins mix Rashba's pattern with Dresselhaus's. Their component along any one axis makes up at most 66% of their squared length, with each direction of k weighted by its splitting squared. Rashba's pattern makes up 74% of the spins' squared length, with the same weights."]}, "run_times": {"this_property": ["r²SCAN+SOC single point with band energies (8 atoms, 60 k-points, with a search for the band edges over many further k-points): 25 s on 16 vCPUs (AMD EPYC)."]}}